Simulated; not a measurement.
{"step": "MoOCl* → MoCl* + O*", "face": "Mo(110)", "about": "Part of a network of reactions for the thermal atomic layer deposition of Mo on itself. The slab was cut from the crystal at rev-vdW-DF2's lattice (a = 3.149 Å), and is 6.7 Å thick, with its lowest 50% of atoms held. In rev-vdW-DF2's tests of this slab with Cl, CO and an adatom, a finer k-mesh than the energies' moved an energy of adsorption by up to 0.03 eV (1.5%), a wider cell (where the site was the same) by 0.02 eV (0.8%), and more held layers by 0.02 eV (0.9%), where the percentages are of those energies' mean size. ", "method": "Plane-wave PAW DFT in our DFT code. rev-vdW-DF2 made the structures and vibrations, from starts that learned potentials proposed, and r²SCAN+rVV10, optB88-vdW and RPBE are single points on those structures. optB88-vdW is close kin to rev-vdW-DF2, so their agreement shows little, and RPBE has no dispersion, so it binds large fragments too weakly. A star marks what is adsorbed. Each fragment is alone in its cell on a clean face, where a film that grows is crowded and rough. Energies are electronic, with no zero-point energy unless they say so. The slab is Mo64, with its lowest 32 atoms held, in a cell of 1.12 nm² by 25 Å, with a dipole correction. Its k-mesh is 2×2 shifted for structures and 3×3 for energies, which are extrapolated from a Gaussian smearing of 0.2 eV. Each energy had a search for lower electronic states. rev-vdW-DF2's also tested for a magnet, and the other methods have spin only where it found one. Wavenumbers are with the slab held still, so by the reduced mass the stretch of a bond to one of its atoms is too low, by up to about half where that atom is much the lighter. Reactants and products are each at their lowest found, and apart, from runs that aren't among those timed here. Atoms count as bonded within 1.22 times the sum of their covalent radii plus 0.1 Å, and hollows of different stacking aren't told apart.", "search": "The learned potential PET-MAD began 18 scans and 40 guesses with the bonds half made, and refined the lowest, which it also tried at 24 other places. Another learned potential climbed from 32 copies of the lowest tops. DFT tried 3 of the lowest paths, and a lower one may exist. Moves between sites and conformers are taken to be faster than the step. One calculator jumped between all these structures, which is the likely cause of any warning on its trajectory's energy.", "known_errors": ["Against 15 barriers of small molecules on Ru, Rh, Ir and NiAl, derived from measurements (three are those of functionals that match molecular beams, one of them RPBE), the mean absolute error was 0.41 eV (46% of the mean size) in rev-vdW-DF2, 0.50 (55%) in r²SCAN+rVV10, 0.35 (39%) in optB88-vdW and 0.16 (18%) in RPBE. On average rev-vdW-DF2 put the 7 from the gas 0.56 eV (77%) too low, the 5 splittings on the surface 0.29 eV (31%) too low and the 3 recombinations 0.28 eV (22%) too high. In rev-vdW-DF2, 29 differences between them of over 0.2 eV (0.87 on average) were 58% off, and 86% had the right sign. So rev-vdW-DF2 missed our pass mark (0.2 eV and 25%, with differences under 50% off and 85% right in sign). RPBE met it. Trends between faces are barely tested. No measured case had a halogen, a precursor or a large ligand, or was on Mo or a silicide.", "In all 26 whole reactions that were checked against tabulated enthalpies (of metal halides, carbonyls and RuO₄), all four methods put the way from the gaseous precursor to the film too far uphill, by a mean 1.6 to 1.9 eV a molecule (47% to 57% of the mean size). Their spread doesn't show this error, and how it's shared among the steps is unknown.", "A random 162 steps were searched again on PET-MAD alone, about three times as hard and from another seed. In rev-vdW-DF2 its top was over 0.1 eV lower (about 14% of a typical barrier) in 24, and that much higher in 11. Only 10 of the lower ones were converged saddles that lead to the products, and those were at most 0.5 eV lower.", "As a test of the program alone, VASP made r²SCAN+rVV10 single points on the same structures for 1099 steps of smaller fragments without spin. Its barriers differed from our DFT code's by a mean 0.004 eV (0.6% of their mean size), and by at most 0.03."], "outcome": "The top is a saddle that was converged on DFT's forces, with a negative curvature along its mode. DFT relaxations from its two sides gave the structures before and after it. Those could stop at 0.05 eV/Å, so either may be a shelf and no true minimum.", "top_above_the_reactants_eV": {"rev-vdW-DF2": 0.5, "r²SCAN+rVV10": 0.54, "optB88-vdW": 0.48, "RPBE": 0.47, "range": "0.07 eV, 14% of their mean size (0.06 eV without RPBE)"}, "reaction_energy_eV": {"rev-vdW-DF2": -0.01, "r²SCAN+rVV10": -0.01, "optB88-vdW": -0.03, "RPBE": -0.09, "range": "0.08 eV, of values near zero (0.02 eV without RPBE)", "signs": "too near zero to tell"}, "rates": {"about": "By transition-state theory, at kT/h over the highest in free energy of the top and the two sides, with no tunnelling, diffusion or count of equivalent paths. Where two fragments meet, a constant is per site, and is to be multiplied by both coverages. The adsorbate's atoms vibrate harmonically on a rigid slab, with imaginary modes and those under 50 cm⁻¹ raised to that, which understates the entropy of what is loosely bound.", "°C": [200, 300, 400], "forward": {"rev-vdW-DF2_zero_point_change_to_the_top_eV": -0.02, "rev-vdW-DF2_prefactor_over_the_top_at_300_°C_per_s": "4.1e+12", "log10_rate_constant_per_s": {"rev-vdW-DF2": [7.4, 8.3, 9.0], "r²SCAN+rVV10": [7.1, 8.1, 8.7], "optB88-vdW": [7.7, 8.6, 9.2], "RPBE": [7.7, 8.6, 9.2], "range": [0.6, 0.5, 0.5], "range_without_RPBE": [0.6, 0.5, 0.5]}}, "backward": {"rev-vdW-DF2_zero_point_change_to_the_top_eV": -0.01, "rev-vdW-DF2_prefactor_over_the_top_at_300_°C_per_s": "2.7e+12", "log10_rate_constant_per_s": {"rev-vdW-DF2": [7.1, 8.1, 8.7], "r²SCAN+rVV10": [6.8, 7.8, 8.5], "optB88-vdW": [7.2, 8.1, 8.8], "RPBE": [6.6, 7.7, 8.4], "range": [0.6, 0.4, 0.4], "range_without_RPBE": [0.4, 0.3, 0.3]}}}, "in_rev-vdW-DF2": {"apart": {"MoOCl*": "Mo to 4 Mo; Cl to 1 Mo; O to 3 Mo", "MoCl*": "Mo to 4 Mo; Cl to 1 Mo", "O*": "O to 3 Mo"}, "along_the_path": {"before": {"eV_against_the_top_on_the_structures_mesh": -0.43, "parting_Mo1–O3_Å": 2.18, "bonded": "Mo to 4 Mo; Cl to 2 Mo; O to 3 Mo"}, "top": {"eV_against_the_top_on_the_structures_mesh": 0.0, "parting_Mo1–O3_Å": 2.83, "bonded": "Mo to 4 Mo; Cl to 1 Mo; O to 3 Mo"}, "after": {"eV_against_the_top_on_the_structures_mesh": -0.48, "parting_Mo1–O3_Å": 3.7, "bonded": "Mo to 4 Mo; Cl to 1 Mo; O to 3 Mo"}}, "at_the_top": {"bonds_to_the_slab_Å": {"Mo1–Mo(s)": [2.33, 2.62, 2.69, 3.1], "Cl2–Mo(s)": [2.55], "O3–Mo(s)": [2.05, 2.09, 2.11]}, "own_bonds_Å": {"Mo1–Cl2": 2.39}, "bader_charge_e": -1.34, "bader_charges_e": {"Mo1": 0.34, "Cl2": -0.58, "O3": -1.11}, "work_function_eV": {"clean": 4.84, "with_it": 4.63}, "d_band_centre_of_the_bonded_atoms_when_clean_eV": -0.21, "largest_move_of_a_slab_atom_Å": 0.16, "wavenumbers_cm-1": "66i 67 125 162 207 241 284 346 441", "structure_Å": "Mo1 0.00 0.00 1.87; Cl2 -2.09 0.84 2.67; O3 2.72 -0.52 1.31; Mo(s) -1.29 -1.42 0.08; Mo(s) -2.31 1.15 0.15; Mo(s) 1.34 -1.51 0.09; Mo(s) 0.44 1.28 -0.03; Mo(s) 4.12 -1.49 0.06; Mo(s) 3.15 1.10 0.13"}}, "run_times": ["a search for a fragment's poses with the learned potential PET-MAD (67 atoms): 151 s on 16 vCPUs (AMD EPYC).", "a search for a step's saddles with the learned potential PET-MAD (67 atoms): 344 s on 16 vCPUs (AMD EPYC).", "rev-vdW-DF2 search for a saddle and its ends in our DFT code, with the learned potential PET-MAD choosing the steps, 2 runs (67 atoms): 303 to 597 s each on 16 vCPUs (AMD EPYC).", "rev-vdW-DF2 relaxation of a slab in our DFT code (64 atoms): 29 s on 16 vCPUs (AMD EPYC).", "rev-vdW-DF2 single point on a slab in our DFT code, with a search for lower electronic states, 3 runs (64 to 67 atoms): 20 to 281 s each on 16 vCPUs (AMD EPYC).", "r²SCAN+rVV10 single point on a slab in our DFT code, with a search for lower electronic states, 2 runs (64 to 67 atoms): 119 to 166 s each on 16 vCPUs (AMD EPYC).", "optB88-vdW single point on a slab in our DFT code, with a search for lower electronic states, 2 runs (64 to 67 atoms): 41 s each on 16 vCPUs (AMD EPYC).", "RPBE single point on a slab in our DFT code, with a search for lower electronic states, 2 runs (64 to 67 atoms): 39 to 45 s each on 16 vCPUs (AMD EPYC).", "searches for saddles and their ends with a learned potential, and not DFT (67 atoms): 13 s on one shared H100.", "rev-vdW-DF2 force constants of an adsorbate by finite differences in our DFT code (67 atoms): 203 s on 16 vCPUs (AMD EPYC)."]}